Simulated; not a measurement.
{"series": "dissociative adsorption, as the crystal changes (reaction: Sb(CH₃)₃(g) → Sb(CH₃)₂* + CH₃*; face: (110); cover of the other sites: H; site: two bonded surface atoms)", "what_changes": "the crystal", "about": "These values are gathered from the members' own records, and the series may have further members that aren't given here. A pair of members is compared in the methods that have both. The methods disagree on it if two put it in opposite orders, each by more than any stated margin, and it's otherwise too close to tell if one is within that margin. Signs are counted likewise. A percentage is null where the mean size is within the margin. Agreement between methods doesn't show that they're right.", "quantities": [{"quantity": "the barrier from the lowest earlier minimum on the surface to the saddle, in eV", "methods_and_checks": ["Plane-wave PAW DFT on slabs in the DFT code, with no zero-point terms. A learned potential proposed the structures, r²SCAN+rVV10 converged them, and any other method is a single point on those. This sort of step missed our check against measurements. Against 3 measured activation energies of hydrides' and HCl's sticking on Si(001) and Ge(001), with zero-point terms added and the lowest of our mechanisms for each, r²SCAN+rVV10 was off by 0.33 eV on average (98% of their mean size), and too low in each. On the same structures the error was 0.26 eV (77%) in HSE06-D3(BJ), 0.21 eV (62%) in rev-vdW-DF2, 0.19 eV (57%) in RPBE. An apparent activation energy of sticking is only a rough measure of the saddle's energy from the gas. RPBE has no dispersion term, so can put a state that dispersion binds, as it does a large adsorbed molecule, far too high. The methods' agreement is therefore also counted without it. A value “on a cluster” is a hybrid's on the slab, corrected to the named method on a cluster that is cut from it, and so isn't independent of that hybrid's."], "members": [{"member": "Ge, at two bonded surface atoms (bare Ge and bare Ge)", "note": "Its own record lists a doubt.", "r²SCAN+rVV10": 1.59, "HSE06-D3(BJ)": 1.68, "rev-vdW-DF2": 1.45, "RPBE": 1.6, "ωB97M-V on a cluster": 1.66}, {"member": "Si, at two bonded surface atoms (bare Si and bare Si)", "note": "The program warned of one of its states in RPBE.", "r²SCAN+rVV10": 1.63, "HSE06-D3(BJ)": 1.83, "rev-vdW-DF2": 1.75, "RPBE": 1.63}], "agreement": {"margin": 0.03, "all methods but RPBE and ωB97M-V on a cluster": {"on_each_member's_sign": {"agree": 2, "disagree": 0}, "on_each_pair's_order": {"agree": 1, "disagree": 0}}, "all methods": {"on_each_member's_sign": {"agree": 2, "disagree": 0}, "on_each_pair's_order": {"agree": 0, "disagree": 0, "too_close_to_tell": 1}}, "HSE06-D3(BJ) against r²SCAN+rVV10": {"on_each_member's_sign": {"agree": 2, "disagree": 0}, "on_each_pair's_order": {"agree": 1, "disagree": 0}, "mean_difference": 0.145, "mean_absolute_difference_as_percent_of_the_mean_size": 9.0, "mean_absolute_difference_in_changes_between_members_as_percent_of_their_mean_size": 275.0}, "rev-vdW-DF2 against r²SCAN+rVV10": {"on_each_member's_sign": {"agree": 2, "disagree": 0}, "on_each_pair's_order": {"agree": 1, "disagree": 0}, "mean_difference": -0.01, "mean_absolute_difference_as_percent_of_the_mean_size": 8.1, "mean_absolute_difference_in_changes_between_members_as_percent_of_their_mean_size": 650.0}, "RPBE against r²SCAN+rVV10": {"on_each_member's_sign": {"agree": 2, "disagree": 0}, "on_each_pair's_order": {"agree": 0, "disagree": 0, "too_close_to_tell": 1}, "mean_difference": 0.005, "mean_absolute_difference_as_percent_of_the_mean_size": 0.3, "mean_absolute_difference_in_changes_between_members_as_percent_of_their_mean_size": 25.0}}}, {"quantity": "the largest rise on the whole way from the reactants to the products, any desorption included, in eV", "methods_and_checks": ["Plane-wave PAW DFT on slabs in the DFT code, with no zero-point terms. A learned potential proposed the structures, r²SCAN+rVV10 converged them, and any other method is a single point on those. This sort of step missed our check against measurements. Against 3 measured activation energies of hydrides' and HCl's sticking on Si(001) and Ge(001), with zero-point terms added and the lowest of our mechanisms for each, r²SCAN+rVV10 was off by 0.33 eV on average (98% of their mean size), and too low in each. On the same structures the error was 0.26 eV (77%) in HSE06-D3(BJ), 0.21 eV (62%) in rev-vdW-DF2, 0.19 eV (57%) in RPBE. An apparent activation energy of sticking is only a rough measure of the saddle's energy from the gas. RPBE has no dispersion term, so can put a state that dispersion binds, as it does a large adsorbed molecule, far too high. The methods' agreement is therefore also counted without it. A value “on a cluster” is a hybrid's on the slab, corrected to the named method on a cluster that is cut from it, and so isn't independent of that hybrid's."], "members": [{"member": "Ge, at two bonded surface atoms (bare Ge and bare Ge)", "note": "Its own record lists a doubt.", "r²SCAN+rVV10": 1.59, "HSE06-D3(BJ)": 1.68, "rev-vdW-DF2": 1.45, "RPBE": 1.6, "ωB97M-V on a cluster": 1.66}, {"member": "Si, at two bonded surface atoms (bare Si and bare Si)", "note": "The program warned of one of its states in RPBE.", "r²SCAN+rVV10": 1.63, "HSE06-D3(BJ)": 1.83, "rev-vdW-DF2": 1.75, "RPBE": 1.63}], "agreement": {"margin": 0.03, "all methods but RPBE and ωB97M-V on a cluster": {"on_each_member's_sign": {"agree": 2, "disagree": 0}, "on_each_pair's_order": {"agree": 1, "disagree": 0}}, "all methods": {"on_each_member's_sign": {"agree": 2, "disagree": 0}, "on_each_pair's_order": {"agree": 0, "disagree": 0, "too_close_to_tell": 1}}, "HSE06-D3(BJ) against r²SCAN+rVV10": {"on_each_member's_sign": {"agree": 2, "disagree": 0}, "on_each_pair's_order": {"agree": 1, "disagree": 0}, "mean_difference": 0.145, "mean_absolute_difference_as_percent_of_the_mean_size": 9.0, "mean_absolute_difference_in_changes_between_members_as_percent_of_their_mean_size": 275.0}, "rev-vdW-DF2 against r²SCAN+rVV10": {"on_each_member's_sign": {"agree": 2, "disagree": 0}, "on_each_pair's_order": {"agree": 1, "disagree": 0}, "mean_difference": -0.01, "mean_absolute_difference_as_percent_of_the_mean_size": 8.1, "mean_absolute_difference_in_changes_between_members_as_percent_of_their_mean_size": 650.0}, "RPBE against r²SCAN+rVV10": {"on_each_member's_sign": {"agree": 2, "disagree": 0}, "on_each_pair's_order": {"agree": 0, "disagree": 0, "too_close_to_tell": 1}, "mean_difference": 0.005, "mean_absolute_difference_as_percent_of_the_mean_size": 0.3, "mean_absolute_difference_in_changes_between_members_as_percent_of_their_mean_size": 25.0}}}, {"quantity": "the saddle's energy from the gas, in eV", "methods_and_checks": ["Plane-wave PAW DFT on slabs in the DFT code, with no zero-point terms. A learned potential proposed the structures, r²SCAN+rVV10 converged them, and any other method is a single point on those. This sort of step missed our check against measurements. Against 3 measured activation energies of hydrides' and HCl's sticking on Si(001) and Ge(001), with zero-point terms added and the lowest of our mechanisms for each, r²SCAN+rVV10 was off by 0.33 eV on average (98% of their mean size), and too low in each. On the same structures the error was 0.26 eV (77%) in HSE06-D3(BJ), 0.21 eV (62%) in rev-vdW-DF2, 0.19 eV (57%) in RPBE. An apparent activation energy of sticking is only a rough measure of the saddle's energy from the gas. RPBE has no dispersion term, so can put a state that dispersion binds, as it does a large adsorbed molecule, far too high. The methods' agreement is therefore also counted without it. A value “on a cluster” is a hybrid's on the slab, corrected to the named method on a cluster that is cut from it, and so isn't independent of that hybrid's."], "members": [{"member": "Ge, at two bonded surface atoms (bare Ge and bare Ge)", "note": "Its own record lists a doubt.", "r²SCAN+rVV10": 0.38, "HSE06-D3(BJ)": 0.24, "rev-vdW-DF2": 0.49, "RPBE": 1.46, "ωB97M-V on a cluster": 0.35}, {"member": "Si, at two bonded surface atoms (bare Si and bare Si)", "note": "The program warned of one of its states in RPBE.", "r²SCAN+rVV10": 0.29, "HSE06-D3(BJ)": 0.25, "rev-vdW-DF2": 0.6, "RPBE": 1.31}], "agreement": {"margin": 0.03, "all methods but RPBE and ωB97M-V on a cluster": {"on_each_member's_sign": {"agree": 2, "disagree": 0}, "on_each_pair's_order": {"agree": 0, "disagree": 1}}, "all methods": {"on_each_member's_sign": {"agree": 2, "disagree": 0}, "on_each_pair's_order": {"agree": 0, "disagree": 1}}, "HSE06-D3(BJ) against r²SCAN+rVV10": {"on_each_member's_sign": {"agree": 2, "disagree": 0}, "on_each_pair's_order": {"agree": 0, "disagree": 0, "too_close_to_tell": 1}, "mean_difference": -0.09, "mean_absolute_difference_as_percent_of_the_mean_size": 26.9, "mean_absolute_difference_in_changes_between_members_as_percent_of_their_mean_size": 111.1}, "rev-vdW-DF2 against r²SCAN+rVV10": {"on_each_member's_sign": {"agree": 2, "disagree": 0}, "on_each_pair's_order": {"agree": 0, "disagree": 1}, "mean_difference": 0.21, "mean_absolute_difference_as_percent_of_the_mean_size": 62.7, "mean_absolute_difference_in_changes_between_members_as_percent_of_their_mean_size": 222.2}, "RPBE against r²SCAN+rVV10": {"on_each_member's_sign": {"agree": 2, "disagree": 0}, "on_each_pair's_order": {"agree": 1, "disagree": 0}, "mean_difference": 1.05, "mean_absolute_difference_as_percent_of_the_mean_size": 313.4, "mean_absolute_difference_in_changes_between_members_as_percent_of_their_mean_size": 66.7}}}, {"quantity": "the adsorption energy, in eV", "methods_and_checks": ["Plane-wave PAW DFT on slabs in the DFT code, with no zero-point terms. A learned potential proposed the structures, r²SCAN+rVV10 converged them, and any other method is a single point on those. This sort of step missed our check against measurements. Against 3 measured activation energies of hydrides' and HCl's sticking on Si(001) and Ge(001), with zero-point terms added and the lowest of our mechanisms for each, r²SCAN+rVV10 was off by 0.33 eV on average (98% of their mean size), and too low in each. On the same structures the error was 0.26 eV (77%) in HSE06-D3(BJ), 0.21 eV (62%) in rev-vdW-DF2, 0.19 eV (57%) in RPBE. An apparent activation energy of sticking is only a rough measure of the saddle's energy from the gas. RPBE has no dispersion term, so can put a state that dispersion binds, as it does a large adsorbed molecule, far too high. The methods' agreement is therefore also counted without it. A value “on a cluster” is a hybrid's on the slab, corrected to the named method on a cluster that is cut from it, and so isn't independent of that hybrid's."], "members": [{"member": "Ge, at two bonded surface atoms (bare Ge and bare Ge)", "note": "Its own record lists a doubt.", "r²SCAN+rVV10": -1.21, "HSE06-D3(BJ)": -1.44, "rev-vdW-DF2": -0.96, "RPBE": -0.14, "ωB97M-V on a cluster": -1.31}, {"member": "Si, at two bonded surface atoms (bare Si and bare Si)", "r²SCAN+rVV10": -1.34, "CCSD(T) on a cluster": -1.39, "HSE06-D3(BJ)": -1.58, "rev-vdW-DF2": -1.15, "RPBE": -0.32, "ωB97M-V on a cluster": -1.42}], "agreement": {"margin": 0.03, "all methods but RPBE and ωB97M-V on a cluster and CCSD(T) on a cluster": {"on_each_member's_sign": {"agree": 2, "disagree": 0}, "on_each_pair's_order": {"agree": 1, "disagree": 0}}, "all methods": {"on_each_member's_sign": {"agree": 2, "disagree": 0}, "on_each_pair's_order": {"agree": 1, "disagree": 0}}, "HSE06-D3(BJ) against r²SCAN+rVV10": {"on_each_member's_sign": {"agree": 2, "disagree": 0}, "on_each_pair's_order": {"agree": 1, "disagree": 0}, "mean_difference": -0.235, "mean_absolute_difference_as_percent_of_the_mean_size": 18.4, "mean_absolute_difference_in_changes_between_members_as_percent_of_their_mean_size": 7.7}, "rev-vdW-DF2 against r²SCAN+rVV10": {"on_each_member's_sign": {"agree": 2, "disagree": 0}, "on_each_pair's_order": {"agree": 1, "disagree": 0}, "mean_difference": 0.22, "mean_absolute_difference_as_percent_of_the_mean_size": 17.3, "mean_absolute_difference_in_changes_between_members_as_percent_of_their_mean_size": 46.2}, "RPBE against r²SCAN+rVV10": {"on_each_member's_sign": {"agree": 2, "disagree": 0}, "on_each_pair's_order": {"agree": 1, "disagree": 0}, "mean_difference": 1.04, "mean_absolute_difference_as_percent_of_the_mean_size": 82.0, "mean_absolute_difference_in_changes_between_members_as_percent_of_their_mean_size": 38.5}, "ωB97M-V on a cluster against r²SCAN+rVV10": {"on_each_member's_sign": {"agree": 2, "disagree": 0}, "on_each_pair's_order": {"agree": 1, "disagree": 0}, "mean_difference": -0.09, "mean_absolute_difference_as_percent_of_the_mean_size": 7.1, "mean_absolute_difference_in_changes_between_members_as_percent_of_their_mean_size": 15.4}}}, {"quantity": "the reaction energy, in eV", "methods_and_checks": ["Plane-wave PAW DFT on slabs in the DFT code, with no zero-point terms. A learned potential proposed the structures, r²SCAN+rVV10 converged them, and any other method is a single point on those. This sort of step missed our check against measurements. Against 3 measured activation energies of hydrides' and HCl's sticking on Si(001) and Ge(001), with zero-point terms added and the lowest of our mechanisms for each, r²SCAN+rVV10 was off by 0.33 eV on average (98% of their mean size), and too low in each. On the same structures the error was 0.26 eV (77%) in HSE06-D3(BJ), 0.21 eV (62%) in rev-vdW-DF2, 0.19 eV (57%) in RPBE. An apparent activation energy of sticking is only a rough measure of the saddle's energy from the gas. RPBE has no dispersion term, so can put a state that dispersion binds, as it does a large adsorbed molecule, far too high. The methods' agreement is therefore also counted without it. A value “on a cluster” is a hybrid's on the slab, corrected to the named method on a cluster that is cut from it, and so isn't independent of that hybrid's."], "members": [{"member": "Ge, at two bonded surface atoms (bare Ge and bare Ge)", "note": "Its own record lists a doubt.", "r²SCAN+rVV10": -2.18, "HSE06-D3(BJ)": -2.46, "rev-vdW-DF2": -1.76, "RPBE": -0.84, "ωB97M-V on a cluster": -2.37}, {"member": "Si, at two bonded surface atoms (bare Si and bare Si)", "r²SCAN+rVV10": -2.92, "HSE06-D3(BJ)": -3.15, "rev-vdW-DF2": -2.68, "RPBE": -1.69}], "agreement": {"margin": 0.03, "all methods but RPBE and ωB97M-V on a cluster": {"on_each_member's_sign": {"agree": 2, "disagree": 0}, "on_each_pair's_order": {"agree": 1, "disagree": 0}}, "all methods": {"on_each_member's_sign": {"agree": 2, "disagree": 0}, "on_each_pair's_order": {"agree": 1, "disagree": 0}}, "HSE06-D3(BJ) against r²SCAN+rVV10": {"on_each_member's_sign": {"agree": 2, "disagree": 0}, "on_each_pair's_order": {"agree": 1, "disagree": 0}, "mean_difference": -0.255, "mean_absolute_difference_as_percent_of_the_mean_size": 10.0, "mean_absolute_difference_in_changes_between_members_as_percent_of_their_mean_size": 6.8}, "rev-vdW-DF2 against r²SCAN+rVV10": {"on_each_member's_sign": {"agree": 2, "disagree": 0}, "on_each_pair's_order": {"agree": 1, "disagree": 0}, "mean_difference": 0.33, "mean_absolute_difference_as_percent_of_the_mean_size": 12.9, "mean_absolute_difference_in_changes_between_members_as_percent_of_their_mean_size": 24.3}, "RPBE against r²SCAN+rVV10": {"on_each_member's_sign": {"agree": 2, "disagree": 0}, "on_each_pair's_order": {"agree": 1, "disagree": 0}, "mean_difference": 1.29, "mean_absolute_difference_as_percent_of_the_mean_size": 50.4, "mean_absolute_difference_in_changes_between_members_as_percent_of_their_mean_size": 14.9}}}]}